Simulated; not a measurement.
{"formula": "Ca3Mg7Al2", "space_group": "R-3m", "property": "orbital make-up of the electronic states", "method": {"name": "r²SCAN, with Löwdin's projections of the states", "program": "our DFT code", "known_error": "In our tests on 61 crystals, our DFT code and VASP agreed within 0.05 eV on a centre and 1 point on a share nine times in ten, but another choice of orbitals often changes a share by 10 to 60% of itself, and typically moves a centre by 0.1 eV, or by 0.3 for an early metal's d and 0.7 for a metal's p."}, "notes": ["Our DFT code projects the states on free atoms' orbitals, made orthogonal by Löwdin's method, and our own script averages over energy, so counts and shares are approximate.", "A shell's centre is the mean energy of the middle 80% of its filled states, over all its element's atoms, and its marks are the means around their 10% and 90% points. Its count includes its share of the bonds, so a formally empty shell has one too.", "Energies are from the Fermi level, and states are counted down to −17 eV. A shell may have gaps between its marks, so its centre is a mean and needn't be a level. Weight in a distant band can pull a mark far out, and the centre too.", "Densities of states are of both spins, and are converged to about 5%, except beside narrow peaks and in dips. Those at the Fermi level are averaged over about 0.1 eV, so beside a steep edge they take in its tail.", "The empty d shell of Ca is projected on for the shares, and not for the counts.", "The d shell of Ca is wide enough to take in part of the neighbours' states, so its weight at the Fermi level can be too high."], "caution": "Some of these results are doubtful; see the notes after them.", "values": {"filled_shells": {"Al 3p": {"electrons_per_atom": 3.2, "centre_eV": -2.23, "lower_mark_eV": -5.0, "upper_mark_eV": -0.4}}, "states_at_the_fermi_level_per_eV_per_atom": 0.5, "mean_states_per_eV_per_atom_in_ranges_from_the_fermi_level": {"−1.5 to 0 eV": 0.5, "−0.3 to 0 eV": 0.53, "0 to 0.3 eV": 0.47, "0 to 1.5 eV": 0.51}, "shares_at_the_fermi_level_percent": {"Ca 3d": 35, "Al 3p": 21, "the rest": 44}, "states_at_the_fermi_level_per_eV_per_atom_of_its_element": {"Ca 3d": 0.7, "Al 3p": 0.63}}, "structure": {"cell": {"a": 6.081, "c": 29.008}, "sites": [["Ca", "3a", 0, 0, 0], ["Ca", "6c", 0, 0, 0.1443], ["Mg", "3b", 0, 0, 0.5], ["Mg", "18h", 0.1655, 0.8345, 0.2541], ["Al", "6c", 0, 0, 0.3337]], "relaxed_in": "r²SCAN", "starting_structure": "a calculated one from the Alexandria database"}, "ground_state": {"method": "r²SCAN", "program": "our DFT code", "energy_above_hull_meV_per_atom": 64, "magnetic_order": "none"}, "notes_on_the_results": {"notes": ["Within 1.5 eV of the Fermi level the density of states, per eV and atom and averaged over about 0.1 eV, is highest (0.60) at +0.75 eV. Within 1.5 eV of the Fermi level it is lowest (0.39) at the lower end of that range.", "The rest of the states lies in shells that aren't named, such as most elements' outer s, or in no orbital, as between the atoms. At the Fermi level it is so large that the named shells are a poor description. Most metals' empty p shells aren't projected on, so their neighbours' counts and shares take in part of that weight."]}, "run_times": {"this_property": ["Our DFT code, r²SCAN single point with density of states, 2 runs (12 atoms, 7×7×7 k-mesh, 13×13×13 k-mesh for the density of states): 27 to 29 s each on 16 vCPUs (AMD EPYC).", "Of these, the runs added for the analysis of the shells (methods run: r²SCAN) used 7.2 vCPU-minutes.", "Of these, the runs added for the analysis of the Fermi level (methods run: r²SCAN) used 7.7 vCPU-minutes.", "A calculation may also rest on runs that weren't added for it."]}}